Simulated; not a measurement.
{"step": "HBr* → Br* + H*", "face": "ε-TaN(10-11)", "about": "Part of a network of reactions for the thermal atomic layer deposition of TaN on itself. The slab was cut from the crystal at rev-vdW-DF2's lattice (a = 5.210, c = 2.913 Å), and is 9.2 Å thick, with its lowest 58% of atoms held and N outermost. In rev-vdW-DF2 it had the lowest surface energy of 12 endings with the film's own formula, of 4 low-index faces that aren't polar, each in its smallest cell. In rev-vdW-DF2's tests of this slab with Cl, CO and an adatom, a finer k-mesh than the energies' moved an energy of adsorption by up to 0.02 eV (0.7%), a wider cell (where the site was the same) by 0.006 eV (0.3%), and more held layers by 0.03 eV (1.1%), where the percentages are of those energies' mean size. Vibrations are taken on a rigid slab, so by the reduced mass the stretch of a bond to one of its N, other than H's, can be a quarter or more too low. The film is taken to be this form of the crystal, though it may grow in another, or be amorphous.", "method": "Plane-wave PAW DFT in our DFT code. rev-vdW-DF2 made the structures and vibrations, from starts that learned potentials proposed, and r²SCAN+rVV10, optB88-vdW and RPBE are single points on those structures. optB88-vdW is close kin to rev-vdW-DF2, so their agreement shows little, and RPBE has no dispersion, so it binds large fragments too weakly. A star marks what is adsorbed. Each fragment is alone in its cell on a clean face, where a film that grows is crowded and rough. Energies are electronic, with no zero-point energy unless they say so. The slab is Ta48N48, with its lowest 56 atoms held, in a cell of 1.12 nm² by 25 Å, with a dipole correction. Its k-mesh is 2×2 shifted for structures and 3×3 shifted for energies, which are extrapolated from a Gaussian smearing of 0.2 eV. Each energy had a search for lower electronic states. rev-vdW-DF2's also tested for a magnet, and the other methods have spin only where it found one. Wavenumbers are with the slab held still, so by the reduced mass the stretch of a bond to one of its atoms is too low, by up to about half where that atom is much the lighter. Reactants and products are each at their lowest found, and apart, from runs that aren't among those timed here. Free molecules and solids were relaxed in rev-vdW-DF2 too, in cells and meshes of their own, and each method has one cutoff for them and the slab. Atoms count as bonded within 1.22 times the sum of their covalent radii plus 0.1 Å, and hollows of different stacking aren't told apart.", "search": "The learned potential PET-MAD began 18 scans and 40 guesses with the bonds half made, and refined the lowest, which it also tried at 24 other places. Another learned potential climbed from 32 copies of the lowest tops. DFT tried 2 of the lowest paths, and a lower one may exist. Moves between sites and conformers are taken to be faster than the step. One calculator jumped between all these structures, which is the likely cause of any warning on its trajectory's energy.", "known_errors": ["Against 15 barriers of small molecules on Ru, Rh, Ir and NiAl, derived from measurements (three are those of functionals that match molecular beams, one of them RPBE), the mean absolute error was 0.41 eV (46% of the mean size) in rev-vdW-DF2, 0.50 (55%) in r²SCAN+rVV10, 0.35 (39%) in optB88-vdW and 0.16 (18%) in RPBE. On average rev-vdW-DF2 put the 7 from the gas 0.56 eV (77%) too low, the 5 splittings on the surface 0.29 eV (31%) too low and the 3 recombinations 0.28 eV (22%) too high. In rev-vdW-DF2, 29 differences between them of over 0.2 eV (0.87 on average) were 58% off, and 86% had the right sign. So rev-vdW-DF2 missed our pass mark (0.2 eV and 25%, with differences under 50% off and 85% right in sign). RPBE met it. Trends between faces are barely tested. No measured case had a halogen, a precursor or a large ligand, or was on Mo or a silicide.", "A random 162 steps were searched again on PET-MAD alone, about three times as hard and from another seed. In rev-vdW-DF2 its top was over 0.1 eV lower (about 14% of a typical barrier) in 24, and that much higher in 11. Only 10 of the lower ones were converged saddles that lead to the products, and those were at most 0.5 eV lower.", "As a test of the program alone, VASP made r²SCAN+rVV10 single points on the same structures for 1099 steps of smaller fragments without spin. Its barriers differed from our DFT code's by a mean 0.004 eV (0.6% of their mean size), and by at most 0.03."], "outcome": "The top is a saddle that was converged on DFT's forces, with a negative curvature along its mode. DFT relaxations from its two sides gave the structures before and after it. Those could stop at 0.05 eV/Å, so either may be a shelf and no true minimum. The saddle's mode hardly changes the reacting Br–H distance, so it's mainly another motion, such as a turn, a slide or an approach to the slab.", "top_above_the_reactants_eV": {"rev-vdW-DF2": 0.13, "r²SCAN+rVV10": 0.11, "optB88-vdW": 0.12, "RPBE": 0.06, "range": "0.07 eV, 67% of their mean size (0.02 eV without RPBE)"}, "top_above_the_free_molecule_eV": {"rev-vdW-DF2": -0.72, "r²SCAN+rVV10": -0.82, "optB88-vdW": -0.76, "RPBE": -0.25, "range": "0.57 eV, 89% of their mean size (0.10 eV without RPBE)", "signs": "agree"}, "reaction_energy_eV": {"rev-vdW-DF2": -2.73, "r²SCAN+rVV10": -2.93, "optB88-vdW": -2.76, "RPBE": -2.65, "range": "0.28 eV, 10% of their mean size (0.20 eV without RPBE)", "signs": "agree"}, "rates": {"about": "By transition-state theory, at kT/h over the highest in free energy of the top and the two sides, with no tunnelling, diffusion or count of equivalent paths. Where two fragments meet, a constant is per site, and is to be multiplied by both coverages. The adsorbate's atoms vibrate harmonically on a rigid slab, with imaginary modes and those under 50 cm⁻¹ raised to that, which understates the entropy of what is loosely bound.", "°C": [200, 300, 400], "forward": {"rev-vdW-DF2_zero_point_change_to_the_top_eV": -0.02, "rev-vdW-DF2_prefactor_over_the_top_at_300_°C_per_s": "6.2e+12", "log10_rate_constant_per_s": {"rev-vdW-DF2": [11.6, 11.9, 12.0], "r²SCAN+rVV10": [11.8, 12.0, 12.1], "optB88-vdW": [11.7, 11.9, 12.1], "RPBE": [12.4, 12.5, 12.6], "range": [0.8, 0.6, 0.6], "range_without_RPBE": [0.2, 0.1, 0.1]}}, "backward": {"rev-vdW-DF2_zero_point_change_to_the_top_eV": -0.06, "rev-vdW-DF2_prefactor_over_the_top_at_300_°C_per_s": "2.1e+13", "log10_rate_constant_per_s": {"rev-vdW-DF2": [-16.5, -11.2, -7.5], "r²SCAN+rVV10": [-18.6, -12.9, -8.9], "optB88-vdW": [-16.9, -11.5, -7.8], "RPBE": [-15.0, -9.9, -6.4], "range": [3.6, 3.0, 2.5], "range_without_RPBE": [2.1, 1.7, 1.4]}}, "from_the_gas": {"about": "Of an ideal gas that is trapped at every collision, and then either leaves or takes this step, on 15 sites a nm².", "collisions_per_site_and_s_at_10_Pa": [9000.0, 8200.0, 7500.0], "log10_chance_per_collision": {"rev-vdW-DF2": [0.0, 0.0, 0.0], "r²SCAN+rVV10": [0.0, 0.0, 0.0], "optB88-vdW": [0.0, 0.0, 0.0], "RPBE": [-0.1, -0.3, -0.4], "range": [0.1, 0.3, 0.4], "range_without_RPBE": [0.0, 0.0, 0.0]}}}, "in_rev-vdW-DF2": {"apart": {"HBr*": "Br to 1 Ta", "Br*": "Br to 2 Ta", "H*": "H to 2 Ta"}, "along_the_path": {"before": {"eV_against_the_top_on_the_structures_mesh": -0.11, "parting_Br1–H2_Å": 1.52, "bonded": "Br to 1 Ta"}, "top": {"eV_against_the_top_on_the_structures_mesh": 0.0, "parting_Br1–H2_Å": 1.48, "bonded": "Br to 1 Ta"}, "after": {"eV_against_the_top_on_the_structures_mesh": -2.32, "parting_Br1–H2_Å": 4.0, "bonded": "Br to 2 Ta; H to 2 Ta"}}, "at_the_top": {"bonds_to_the_slab_Å": {"Br1–Ta(s)": [2.76]}, "own_bonds_Å": {"Br1–H2": 1.48}, "bader_charge_e": -0.03, "bader_charges_e": {"Br1": -0.16, "H2": 0.13}, "work_function_eV": {"clean": 4.28, "with_it": 3.97}, "d_band_centre_of_the_bonded_atoms_when_clean_eV": 0.78, "largest_move_of_a_slab_atom_Å": 0.05, "wavenumbers_cm-1": "119i 44 105 131 195 2014", "structure_Å": "Br1 0.00 0.00 2.14; H2 -0.30 1.43 1.92; Ta(s) 0.74 0.04 -0.52"}}, "notes": ["No barrier was sought between the gas and its adsorbed state."], "run_times": ["a search for a fragment's poses with the learned potential PET-MAD (98 atoms): 170 s on 16 vCPUs (Intel Xeon).", "a search for a step's saddles with the learned potential PET-MAD (98 atoms): 1,608 s on 16 vCPUs (Intel Xeon).", "rev-vdW-DF2 search for a saddle and its ends in our DFT code, with the learned potential PET-MAD choosing the steps, 2 runs (98 atoms): 838 to 4,263 s each on 16 vCPUs (AMD EPYC, Intel Xeon).", "rev-vdW-DF2 relaxation of a slab in our DFT code (96 atoms): 72 s on 16 vCPUs (AMD EPYC).", "rev-vdW-DF2 single point on a slab in our DFT code, with a search for lower electronic states, 3 runs (96 to 98 atoms): 51 to 1,028 s each on 16 vCPUs (AMD EPYC, Intel Xeon).", "r²SCAN+rVV10 single point on a slab in our DFT code, with a search for lower electronic states, 2 runs (96 to 98 atoms): 327 to 514 s each on 16 vCPUs (AMD EPYC, Intel Xeon).", "optB88-vdW single point on a slab in our DFT code, with a search for lower electronic states, 2 runs (96 to 98 atoms): 78 to 159 s each on 16 vCPUs (AMD EPYC, Intel Xeon).", "RPBE single point on a slab in our DFT code, with a search for lower electronic states, 2 runs (96 to 98 atoms): 103 to 153 s each on 16 vCPUs (AMD EPYC, Intel Xeon).", "searches for saddles and their ends with a learned potential, and not DFT (98 atoms): 17 s on one shared H100.", "rev-vdW-DF2 force constants of an adsorbate by finite differences in our DFT code (98 atoms): 365 s on 16 vCPUs (Intel Xeon)."]}